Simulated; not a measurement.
{"formula": "ErTiGe", "space_group": "P4/nmm", "property": "surface energy and work function", "of": {"face": "(0 0 1)", "termination": "Er, with Ge at 0.77 Å beneath it as cut"}, "method": {"name": "r²SCAN on a slab", "program": "our DFT code", "known_error": "In our r²SCAN tests on four faces of Fe and Ni, work functions were 0.25 to 1.0 eV too low, and Fe's mean surface energy matched measurement; other magnets' are untested."}, "notes": ["The slab was started in the crystal's magnetic order, and no other was tried at the face.", "The surface stress is rough: in our test on one face of a metal, it went from 0.8 to 1.9 N/m with the mesh and the thickness.", "The moments are sizes, for each element's outermost atoms, however deep those lie. Each is within a sphere whose radius is about 0.4 of its atom's shortest bond, so a change in that bond at the face changes the value by that alone.", "The cut breaks 24.8 Er–Er (3.67 Å) and 12.4 Er–Ge (3.10 Å) bonds per nm², for the two new faces together.", "The slab is bare and stoichiometric. A learned potential (PET-OMat) chose its cut and starting positions, from which r²SCAN relaxed it. A reconstruction may have been missed, and no other thickness was tried.", "The remaining notes are on the crystal's structure and ground state.", "Er is calculated as trivalent, with its 4f electrons held in the core, so their moment and levels are left out. Its PAW file is pslibrary's, regenerated with an added f projector that was set by agreement with VASP.", "r²SCAN can give a metal moments that are too large, or that the real one lacks, and can choose the wrong order."], "caution": "The crystal's structure or ground state is in some doubt; see the notes after the results.", "structure": {"origin_choice": 2, "cell": {"a": 4.015, "c": 7.628}, "sites": [["Er", "2c", 0.25, 0.25, 0.3473], ["Ti", "2a", 0.75, 0.25, 0], ["Ge", "2c", 0.25, 0.25, 0.7535]], "relaxed_in": "r²SCAN", "starting_structure": "a measured one from the Crystallography Open Database", "slab": {"atoms": 12, "thickness_A": 15.3, "surface_cell": {"a": 4.01, "b": 4.01, "gamma": 90.0}}}, "values": {"surface_energy_J_per_m2": 0.88, "work_function_eV": 2.8, "tensile_surface_stress_averaged_over_directions_N_per_m": 1.3, "outer_atoms_move_out_from_slab_middle_A": {"Er": -0.09}, "moment_within_spheres_of_topmost_atoms_μB": {"Ti": 0.7}, "their_moment_within_spheres_in_the_crystal_μB": {"Ti": 0.72}}, "ground_state": {"method": "r²SCAN", "program": "our DFT code", "energy_above_hull_meV_per_atom": 0, "magnetic_order_without_4f_moments": "ferromagnetic"}, "notes_on_the_results": {"notes": ["The remaining notes are on the crystal's structure and ground state.", "Learned potentials relaxed some other structures of this formula and put them higher, and DFT didn't calculate them, so one may still be lower."]}, "run_times": {"this_property": ["The learned potential PET-OMat, first guess at the structure, which DFT may not use (6 atoms): 12 s on 4 vCPUs (AMD EPYC).", "The learned potential PET-OMat, screening and relaxations of candidate slabs, 3 runs (at most 96 atoms): from 33 s (1 face) to 99 s (12 faces) on 16 vCPUs, summing to 2.8 min.", "Our DFT code, r²SCAN relaxation in a fixed cell, 4 runs (spin-polarised, cell with vacuum): from 16 s (12 atoms, 81 k-points, 4 steps) to 2.9 min (18 atoms, 45 k-points, 6 steps) on 16 vCPUs, summing to 4.7 min.", "Our DFT code, r²SCAN single point, 7 runs (spin-polarised): from 18 s (6 atoms, 1,764 k-points) to 4.3 min (18 atoms, 98 k-points, cell with vacuum) on 16 vCPUs, summing to 9.5 min.", "Together these used 4.6 vCPU-hours.", "These runs were for 4 cuts of its faces together."]}}